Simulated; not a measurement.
{"film": "amorphous Ga–Zn oxide (Ga:Zn = 2:1)", "defect": "an added water molecule", "method": "Plane-wave PAW DFT in our DFT code, at the one k-point (¼, ¼, ¼) and at the film's own fixed lattice. r²SCAN found the structures, with the middle of a smooth cutoff at 330 eV in the searches and then at 540 eV. HSE06, DD-PBE0 and HISS are single points at those structures, at 510 eV. DD-PBE0 has 1/ε∞ = 0.313 of exact exchange, by the film's calculated ε∞, and HISS is a double range-separated hybrid. An even number of electrons was relaxed without spin, and then tested for a lower magnetic state in r²SCAN, but not in the hybrids. \"HSE06, relaxed\" is no single point, but has each structure converged again in HSE06. At each charge DFT relaxed starting structures about the site. Where a first round of those gave a form of the wanted sort, with an even number of electrons, a learned potential proposed more. The lowest form of that sort was taken, which needn't be the lowest in the cell. Where hops were searched, it then settled, step by step, into any lower minimum that it reaches with its charge kept, either over less than 0.2 eV or, if that minimum is no hop away, by a way no higher than its lowest hop. The film wasn't annealed about it. Only the neutral molecule was searched, whole or split into two hydroxyls. For those, each H in turn was also tried on every O within 6 Å of the chosen one, so they needn't be neighbours. The first starts lay within about 3.5 Å of the chosen O, and were followed wherever they relaxed to. No dispersion correction was added, which would lower a molecule's energy in the film. Its turning and rattling are treated as harmonic vibrations, which is crude in a wide void. A formation energy counts from the free molecule at rest. A site that has no such form, as one that traps nothing, has no value. Two sites that lead to one form count once. Each quantity is over the sites that have it in all the methods shown, if there are at least four, and a method that lacks over a fifth of its sites isn't shown. Any groups are by the metals about the defect's anion, or for a level or a filling about the O that was taken out.", "film's_making": "The film is modelled by 8 cubic, periodic and stoichiometric cells of 168 atoms, with no surface and no hydrogen of their own. A learned potential cooled each from a melt, at 10 K/ps from 1,900 to 700 K, at no pressure. r²SCAN relaxed the cells to zero pressure, though a cube keeps a shear stress of about 1 GPa, and aged them: it put a vacancy (neutral, and +2) or a proton at each O, or a hydride beside each metal atom, relaxed, undid that and relaxed again, and kept any form that was over 0.04 eV lower with no O–O or metal–metal bond. A wider search can still find lower ones. A sputtered or ALD film isn't made so, and its structure may differ.", "known_errors": {"levels": "At 30 sites of ten such defects in three compositions, r²SCAN's search was repeated with up to twice the starts and other random shakes. Of their 55 forms, 51 kept their energy within 0.05 eV. The other four differed by 0.3 to 0.5 eV (20 to 35% of r²SCAN's mean gap), two each way, so a search can miss a lower form. In cells four times as large, relaxed again in r²SCAN at the lower cutoff and with no new search, 55 formation energies moved by 0.13 eV, and 39 levels by 0.12 (root mean squares; both about 9% of that gap). Those of charged added O, of two holes and of two trapped electrons moved by up to 0.5. At the same structures, 16 r²SCAN levels differed in VASP by 0.04 eV, and 47 formation energies by 0.08 (root mean squares; 3 and 6% of that gap)."}, "lab_check": {"levels": "No energy or level of this defect in an amorphous film was compared with a measurement, so those and their trends with composition are unchecked. In crystals, the enthalpies of making Zn(OH)₂, GaOOH and In(OH)₃ from their metals' oxides and water vapour were compared with measured ones, at 298 K and with r²SCAN's harmonic modes. HSE06's were 20% off (0.14 eV for each H₂O; a root mean square), within our bar of 0.2 eV, DD-PBE0's 19%, HISS's 18% and r²SCAN's 6%. HSE06's changes between metals were off by 97% of the measured changes (0.2 eV), which misses our bar of 50%, mostly as it binds GaOOH's water too weakly. The other hybrids' were about as far off, and r²SCAN's by 25%."}, "density_g/cm³": 5.08, "sites": "8 in 8 cells, each an O that was chosen beside its cell's widest void", "mean_gap_eV": {"r²SCAN": 1.87, "HSE06": 3.1, "DD-PBE0": 4.44, "HISS": 4.05, "HSE06, relaxed": 3.13}, "the formation energy at charge 0, as two hydroxyls, in eV": {"sites": 8, "mean": {"r²SCAN": -1.03, "HSE06": -0.72, "DD-PBE0": -0.76, "HISS": -0.8, "HSE06, relaxed": -0.72}, "standard_deviation": {"r²SCAN": 0.37, "HSE06": 0.38, "DD-PBE0": 0.37, "HISS": 0.36, "HSE06, relaxed": 0.38}, "least": {"r²SCAN": -1.86, "HSE06": -1.53, "DD-PBE0": -1.54, "HISS": -1.53, "HSE06, relaxed": -1.52}, "most": {"r²SCAN": -0.68, "HSE06": -0.34, "DD-PBE0": -0.36, "HISS": -0.38, "HSE06, relaxed": -0.34}}, "the formation energy at charge 0, as a whole molecule, in eV": {"sites": 8, "mean": {"r²SCAN": -0.82, "HSE06": -0.49, "DD-PBE0": -0.51, "HISS": -0.52, "HSE06, relaxed": -0.49}, "standard_deviation": {"r²SCAN": 0.11, "HSE06": 0.12, "DD-PBE0": 0.13, "HISS": 0.19, "HSE06, relaxed": 0.12}, "least": {"r²SCAN": -0.94, "HSE06": -0.65, "DD-PBE0": -0.69, "HISS": -0.79, "HSE06, relaxed": -0.63}, "most": {"r²SCAN": -0.66, "HSE06": -0.33, "DD-PBE0": -0.36, "HISS": -0.28, "HSE06, relaxed": -0.33}}, "the energy of the lowest two hydroxyls over the lowest whole molecule's, in eV": {"sites": 8, "mean": {"r²SCAN": -0.21, "HSE06": -0.23, "DD-PBE0": -0.25, "HISS": -0.28, "HSE06, relaxed": -0.23}, "standard_deviation": {"r²SCAN": 0.34, "HSE06": 0.37, "DD-PBE0": 0.39, "HISS": 0.44, "HSE06, relaxed": 0.37}, "least": {"r²SCAN": -0.92, "HSE06": -1.01, "DD-PBE0": -1.09, "HISS": -1.25, "HSE06, relaxed": -1.01}, "most": {"r²SCAN": 0.21, "HSE06": 0.22, "DD-PBE0": 0.22, "HISS": 0.25, "HSE06, relaxed": 0.22}}}